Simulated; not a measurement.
{"material": "amorphous Si₉₁N₉ at 2.519 g/cm³", "family": "covalent amorphous films", "design": {"base": "Si", "second": "N", "second_percent": 9, "third": null, "third_percent": 0, "fourth": null, "fourth_percent": 0, "packing": 105}, "nominal_atomic_percent": {"N": 9.0, "Si": 91.0}, "method": "One cell of this glass, which learned potentials quenched from the melt and DFT then relaxed. One cell's values scatter about the glass's. Springs hindered gas molecules from forming while it was hot, and where there is Si they also hinder any O from bonding to C or H. The density is an input. So fast a quench leaves far more dangling bonds than a real film has, and the composition may really crystallise or unmix. VASP then calculated the cells in r²SCAN+rVV10 at one k-point, without spin. A cell counts as relaxed if no force is over 0.15 eV/Å. A learned potential proposes how the ions follow a strain or a field, and directions in which it slides are pinned. That can leave one cell's modulus a fifth too high. The moduli are Voigt's averages, an upper bound. Neighbours are counted within 0.4 Å of the sum of their covalent radii but not across four-membered rings, and their means are over the atoms other than hydrogen. The mean bond length averages each kind of bond's median, and leaves out bonds to hydrogen. The formation energy is from the elements' crystals and molecules, whose runs had their own cutoff and k-meshes, with no correction. The electrons' responses are plain r²SCAN's. The spectrum is of independent electrons on a finer mesh, with the empty bands raised by HSE06's shift. The index is at 633 nm, from ε∞ in a finite field, with that spectrum's dispersion. A defect's absorption can pull a cell's index below √ε∞.", "check_against_measurements": {"summary": "Against measurements on deposited films, at their measured densities, this method's mean error, and its root-mean-square error in a change, were: Young's modulus 15% high and 31% (9 cases, and 4 with no value); index 31% high and 76% (10 cases, and 7 with no value); dielectric constant κ 4% low and 23% (13 cases, and 1 with no value). Over amorphous materials of all sorts, they were 1% high and 2% for 50 bond lengths, and 1% high and 13% for 53 coordination numbers. The index did no better than predicting no change. No formation energy or thermal conductivity was compared.", "properties": {"Young's modulus": {"bar": "missed, with an error in a change of 31%, against a bar of 22% and 143% for predicting no change", "least_change_taken_as_resolved": "37%"}, "dielectric constant κ": {"bar": "missed, with an error in a change of 23%, against a bar of 15% and 40% for predicting no change", "least_change_taken_as_resolved": "27%"}, "mean bond length": {"bar": "missed, with an error in a change of 2.7% among films, against a bar of 2% and 22% for predicting no change", "least_change_taken_as_resolved": "4%"}, "mean coordination number": {"bar": "missed, with an error in a change of 13% (15% among films), against a bar of 10% and 69% for predicting no change", "least_change_taken_as_resolved": "17%"}}, "failed": {"refractive index": "an error in a change of 76%, against a bar of 3.5% and 18% for predicting no change"}}, "atoms_in_the_cell": {"N": 8, "Si": 89}, "density_g_per_cm3": 2.519, "youngs_modulus_gpa": 136.319, "mean_coordination": 3.918, "mean_bond_length_angstrom": 2.257, "formation_energy_ev_per_atom": 0.105, "pressure_gpa": 3.87, "bulk_modulus_gpa": 95.686, "shear_modulus_gpa": 53.985, "failures": [], "structure_from_the_learned_potential": {"cubic_cell_side_angstrom": 11.985, "positions_angstrom": {"N": [[8.807, 11.339, 3.16], [0.129, 1.743, 10.843], [10.537, 6.162, 9.784], [5.521, 5.863, 4.278], [0.847, 4.286, 9.956], [10.533, 2.931, 9.366], [1.103, 1.968, 8.134], [2.981, 2.572, 10.09]], "Si": [[4.016, 11.29, 11.194], [9.379, 0.986, 7.253], [3.752, 5.985, 4.367], [7.297, 0.461, 6.541], [4.485, 3.858, 2.037], [11.145, 9.76, 11.554], [0.446, 6.385, 4.032], [2.598, 4.062, 5.178], [9.7, 6.883, 1.752], [10.253, 7.1, 3.976], [9.985, 8.54, 7.655], [0.999, 8.734, 0.526], [2.577, 4.266, 10.195], [0.507, 9.748, 5.155], [9.36, 3.138, 8.131], [3.08, 5.513, 8.255], [0.045, 10.744, 2.797], [2.065, 11.569, 5.409], [3.109, 5.757, 1.927], [7.493, 11.263, 9.657], [7.393, 10.325, 2.96], [4.324, 11.549, 5.921], [3.246, 10.383, 9.251], [10.964, 0.763, 5.603], [1.159, 8.532, 3.089], [8.896, 5.487, 4.959], [6.349, 11.208, 11.598], [11.142, 11.678, 0.869], [3.434, 9.09, 3.647], [1.768, 0.318, 3.243], [4.186, 0.193, 8.127], [7.072, 3.138, 8.922], [0.924, 1.254, 0.301], [6.841, 6.703, 5.088], [7.993, 3.587, 3.962], [9.578, 2.611, 2.656], [1.063, 2.491, 2.395], [0.252, 2.757, 9.449], [6.634, 6.197, 7.284], [1.525, 7.309, 10.721], [10.361, 1.816, 10.732], [6.345, 0.946, 8.608], [3.548, 11.073, 2.474], [1.125, 10.493, 8.254], [6.055, 3.921, 7.039], [10.998, 6.522, 8.142], [11.132, 5.195, 0.806], [3.735, 3.658, 7.093], [10.194, 10.989, 4.213], [2.841, 2.016, 8.441], [5.685, 11.94, 2.727], [4.926, 1.281, 4.457], [7.341, 9.471, 0.768], [0.943, 4.948, 2.245], [9.729, 8.992, 5.327], [6.308, 10.32, 6.311], [4.572, 7.135, 7.575], [9.702, 3.369, 0.458], [9.023, 6.682, 10.474], [6.713, 2.381, 5.406], [6.261, 4.806, 3.088], [5.254, 6.649, 10.748], [6.1, 7.568, 0.735], [4.687, 8.543, 9.343], [3.497, 7.953, 5.67], [8.023, 7.606, 8.546], [5.262, 2.698, 0.221], [3.209, 5.964, 11.55], [0.795, 0.564, 7.093], [3.057, 9.76, 0.649], [6.125, 4.321, 10.683], [0.23, 4.438, 5.362], [6.631, 9.465, 8.512], [4.096, 7.938, 1.758], [9.325, 8.445, 0.08], [11.925, 5.617, 10.677], [7.381, 8.944, 4.814], [11.425, 2.586, 4.103], [8.072, 4.88, 11.729], [9.682, 11.923, 9.358], [3.214, 2.578, 3.506], [10.289, 4.812, 6.746], [6.804, 1.013, 0.973], [1.27, 6.929, 8.327], [11.04, 10.033, 9.23], [1.589, 8.635, 6.832], [9.052, 0.519, 1.874], [7.531, 6.049, 1.637], [3.272, 1.53, 11.502]]}}, "structure_relaxed_by_dft": {"cubic_cell_side_angstrom": 11.985, "positions_angstrom": {"N": [[8.811, 11.289, 3.194], [0.138, 1.729, 10.833], [10.553, 6.113, 9.846], [5.62, 5.731, 4.281], [0.852, 4.318, 10.116], [10.55, 2.962, 9.371], [1.128, 2.182, 8.138], [3.023, 2.634, 10.093]], "Si": [[4.005, 11.285, 11.048], [9.382, 0.996, 7.265], [3.895, 5.962, 4.336], [7.301, 0.44, 6.557], [4.515, 3.859, 1.979], [11.073, 9.769, 11.557], [0.445, 7.003, 4.095], [2.622, 4.099, 5.096], [9.683, 6.947, 1.843], [10.179, 7.23, 4.069], [9.941, 8.493, 7.724], [1.045, 8.8, 0.309], [2.581, 4.315, 10.274], [0.523, 10.018, 6.062], [9.415, 3.174, 8.094], [3.083, 5.488, 8.268], [11.946, 10.659, 2.87], [2.08, 11.702, 5.521], [3.042, 5.701, 2.043], [7.461, 11.273, 9.656], [7.368, 10.307, 2.971], [4.341, 11.621, 5.904], [3.163, 10.366, 9.095], [10.99, 0.632, 5.677], [1.165, 8.693, 2.696], [8.937, 5.474, 4.92], [6.31, 11.167, 11.581], [11.164, 11.646, 0.906], [3.417, 9.118, 3.552], [1.678, 0.18, 3.283], [4.154, 0.239, 8.1], [7.116, 3.152, 8.883], [0.944, 1.226, 0.28], [6.882, 6.652, 5.081], [8.091, 3.531, 3.937], [9.643, 2.529, 2.631], [1.166, 2.292, 2.398], [0.267, 2.834, 9.503], [6.623, 6.201, 7.288], [1.559, 7.322, 10.581], [10.363, 1.85, 10.739], [6.328, 0.967, 8.606], [3.561, 11.115, 2.451], [0.947, 10.643, 8.283], [6.092, 3.926, 6.991], [10.993, 6.47, 8.18], [11.199, 5.265, 1.016], [3.773, 3.681, 7.029], [10.157, 10.892, 4.314], [2.863, 2.108, 8.435], [5.708, 11.954, 2.701], [4.971, 1.316, 4.421], [7.301, 9.458, 0.783], [0.826, 5.091, 2.751], [9.496, 8.986, 5.455], [6.246, 10.316, 6.334], [4.541, 7.131, 7.522], [9.784, 3.414, 0.494], [9.026, 6.645, 10.524], [6.777, 2.365, 5.391], [6.338, 4.716, 3.041], [5.247, 6.641, 10.737], [6.098, 7.522, 0.732], [4.637, 8.555, 9.279], [3.594, 7.91, 5.522], [7.978, 7.55, 8.62], [5.28, 2.675, 0.173], [3.201, 6.018, 11.633], [0.805, 0.725, 7.201], [3.085, 9.84, 0.584], [6.163, 4.314, 10.651], [0.254, 4.239, 5.037], [6.627, 9.451, 8.529], [4.068, 7.95, 1.688], [9.293, 8.426, 0.114], [11.948, 5.671, 10.801], [7.229, 8.916, 4.81], [11.485, 2.303, 4.063], [8.091, 4.85, 11.766], [9.625, 11.968, 9.399], [3.264, 2.591, 3.458], [10.374, 4.823, 6.642], [6.833, 0.986, 0.929], [1.257, 6.872, 8.176], [10.937, 10.058, 9.264], [1.387, 7.874, 6.071], [9.073, 0.456, 1.895], [7.559, 6.042, 1.656], [3.296, 1.514, 11.445]]}}, "run_times": ["melt and quenches on learned NEPs in LAMMPS, and an anneal on PET-MAD-S 1.6, 6 runs (97 to 104 atoms): 3,754 to 4,125 s each on 4 vCPUs (AMD EPYC).", "r²SCAN+rVV10 relaxation in VASP, 6 runs (97 to 104 atoms): 510 to 1,634 s each on 16 vCPUs (AMD EPYC, Intel Xeon).", "r²SCAN response to a field in VASP, 2 runs (98 to 104 atoms): 2,443 to 2,657 s each on 16 vCPUs (AMD EPYC).", "r²SCAN+rVV10 force constants in VASP, 2 runs (98 to 104 atoms): 1,173 to 1,296 s each on 16 vCPUs (AMD EPYC).", "r²SCAN+rVV10 elastic constants in VASP, 6 runs (97 to 104 atoms): 806 to 2,035 s each on 16 vCPUs (AMD EPYC, Intel Xeon).", "HSE06 levels in VASP, 4 runs (98 to 104 atoms): 137 to 183 s each on 16 vCPUs (AMD EPYC, Intel Xeon).", "r²SCAN optical spectrum in VASP, 4 runs (98 to 104 atoms): 435 to 630 s each on 16 vCPUs (Intel Xeon).", "r²SCAN response to a field in VASP, with no result, 2 runs: 95 to 131 s each on 16 vCPUs (AMD EPYC)."]}